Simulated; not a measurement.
{"formula": "Rb2BaUTe4", "space_group": "P2/m", "property": "relaxed structure and formation energy", "method": {"name": "r²SCAN+rVV10", "program": "dft", "known_error": "On compounds of Pa to Cm in our tests, with or without rVV10, it missed over 50 measured formation enthalpies by 0.07 to 0.08 eV per atom and 147 volumes by 2.2% on average. Its competing phases and elements may have used any of our builds. Put on one zero, their energies agreed within 0.13 meV per atom in nine of ten, but about one magnetic run in fifty ended in another state."}, "notes": ["A learned potential took the relaxation's first steps, and DFT finished it. No distortion of lower symmetry was looked for, except any that an order of spins or orbitals brings, so the crystal may be unstable against one.", "The hull is built from a list of measured and predicted phases of these elements, in the same method. Most of those were relaxed by a learned potential and then loosely by DFT, which in a few left the potential's cell as it was.", "In our tests the cohesive energies of Th to Cm missed by up to 1 eV per atom.", "A label such as Rb1 counts that element's sites, in the structure's order.", "The formation energy is relative to bcc Rb, bcc Ba, α-U and trigonal Te.", "Our list of phases has no other structure of this formula, so none was compared.", "A partly filled 5f shell has several states in r²SCAN, and a calculation can end in one that is up to 0.1 eV per atom above the lowest, with another gap and another ranking of the magnetic orders.", "The moments on uranium are the spins alone, without the orbital moment, which opposes the spin and is usually as large or larger. The real moments on uranium, and their order, may be quite different, or they may vanish.", "Uranium has no stable isotope, so this crystal is radioactive.", "r²SCAN+rVV10 can choose the wrong magnetic order, or give one to a crystal that really has none."], "caution": "Some of these results are doubtful; see the notes after them.", "structure": {"cell": {"a": 8.372, "b": 4.746, "c": 8.784, "beta": 107.77}, "sites": [["Rb", "1a", 0, 0, 0], ["Rb", "1e", 0.5, 0.5, 0], ["Ba", "1f", 0, 0.5, 0.5], ["U", "1g", 0.5, 0, 0.5], ["Te", "2m", 0.2731, 0, 0.7121], ["Te", "2n", 0.2903, 0.5, 0.296]], "relaxed_in": "r²SCAN+rVV10", "before_relaxation": {"source": "a calculated one from the Alexandria database", "space_group": "P2/m", "cell": {"a": 8.468, "b": 4.774, "c": 8.922, "beta": 107.73}, "sites": [["Rb", "1a", 0, 0, 0], ["Rb", "1e", 0.5, 0.5, 0], ["Ba", "1f", 0, 0.5, 0.5], ["U", "1g", 0.5, 0, 0.5], ["Te", "2m", 0.2734, 0, 0.7094], ["Te", "2n", 0.2951, 0.5, 0.3018]]}}, "values": {"formation_energy_eV_per_atom": -1.423, "energy_above_hull_meV_per_atom": 15, "cohesive_energy_eV_per_atom": 3.91, "band_gap_eV": 0.45, "gap_is_direct": false, "least_direct_gap_eV": 0.67, "density_g_per_cm3": 5.28, "volume_Å3_per_atom": 41.55, "magnetic_order": "antiferromagnetic", "kind_of_order_is_decided_in_this_method": true, "net_moment_μB_per_formula_unit": 0.0, "dimensions_of_bonding": 3, "is_polar": false, "nearest_neighbours_Å": {"U–Te": 3.04, "Ba–Te": 3.43, "Rb–Te": 3.55}, "neighbours": {"Rb1": "6 Te (4 at 3.80 and 2 at 3.89 Å) [RbTe₆ octahedron, angles 77 to 103°]", "Rb2": "6 Te (2 at 3.55 and 4 at 3.56 Å) [RbTe₆ octahedron, angles 76 to 104°]", "Ba": "6 Te at 3.43 Å [BaTe₆ octahedron, angles 80 to 100°]", "U": "6 Te (2 at 3.04 and 4 at 3.16 Å) [UTe₆ octahedron, angles 83 to 97°]", "Te1": "1 U at 3.04 Å, 2 Ba at 3.43 Å and 3 Rb (2 at 3.56 and 1 at 3.89 Å)", "Te2": "2 U at 3.16 Å, 1 Ba at 3.43 Å and 3 Rb (1 at 3.55 and 2 at 3.80 Å)"}, "lowest_mixture_of_other_formulas": [{"formula": "Rb2UTe3", "space_group": "C2/m", "share_of_atoms": 0.75, "formation_energy_eV_per_atom": -1.212, "structure_is_from": "the Materials Project"}, {"formula": "BaTe", "space_group": "Fm-3m", "share_of_atoms": 0.25, "formation_energy_eV_per_atom": -2.114, "structure_is_from": "the Materials Project"}], "energy_above_that_mixture_meV_per_atom": 15}, "notes_on_the_results": {"notes": ["Through its 6 Te, Ba shares edges with 2 Ba and 4 U. Through its 6 Te, U shares edges with 4 Ba and 2 U. That count leaves out Rb.", "Its gap is called direct or indirect in the zone of the magnetic cell, which is twice as large as the crystal's primitive cell and folds its bands. Spin–orbit coupling, which is left out, splits the 5f bands of uranium, and may change the band gap markedly.", "Its bands and formation energy have no values with spin–orbit coupling, since the further runs for that didn't find the crystal's gap again, even without the coupling. Those runs have no gap, with the coupling or without it.", "In r²SCAN+rVV10, a gap as narrow as this crystal's is often half the real one, or less."]}, "run_times": {"relaxation_and_ground_state": ["The learned potential PET-OMat, first guess at the structure, which DFT may not use (8 atoms): 7 s on 4 vCPUs (AMD EPYC).", "r²SCAN+rVV10 single point, 2 runs (8 atoms): 35 s (96 k-points, light settings) and 47 s (32 k-points, spin-polarised) on 4 vCPUs (Intel Xeon).", "r²SCAN+rVV10 single point, 13 runs (spin-polarised): from 20 s (8 atoms, 120 k-points, light settings) to 48 s (16 atoms, 60 k-points, light settings) on 16 vCPUs (Intel Xeon), summing to 6.6 min.", "r²SCAN+rVV10 relaxation, with its SCF unconverged, 3 runs (spin-polarised): from 6.5 min (8 atoms, 280 k-points) to 17 min (16 atoms, 144 k-points) on 16 vCPUs (Intel Xeon), summing to 32 min.", "r²SCAN+rVV10 relaxation, 5 runs (spin-polarised): from 3.0 min to 30 min (both of those: 16 atoms, 36 k-points, 6 steps) on 16 vCPUs, summing to 75 min.", "r²SCAN+rVV10 relaxation, 4 runs (spin-polarised): from 6.6 min (8 atoms, 280 k-points, 2 steps) to 36 min (16 atoms, 144 k-points, 4 steps) on 32 vCPUs (Intel Xeon), summing to 81 min.", "r²SCAN+rVV10 single point (16 atoms, 70 k-points, spin-polarised): 14 min on 16 vCPUs (Intel Xeon).", "r²SCAN+rVV10 single point with band energies, 4 runs (16 atoms, spin-polarised): from 32 s (18 k-points, bands at 12 k-points) to 2.3 min (144 k-points, bands at 37 k-points) on 16 vCPUs (Intel Xeon), summing to 6.8 min.", "r²SCAN+rVV10+SOC single point with band energies (16 atoms, 18 k-points, bands at 12 k-points): 96 s on 16 vCPUs (Intel Xeon).", "Together these used 80 vCPU-hours."]}}